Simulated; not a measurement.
{"formula": "Li2(OH)I", "space_group": "Pnma", "property": "point defect", "of": {"defect": "F on O's site"}, "method": {"name": "HSE06 supercell at one k-point, with the atoms held where r²SCAN left them after a search in PBEsol, and corrected for its size", "program": "VASP 6.6.1, with our DFT code for the band gap and the permittivities, and pydefect 0.10.1 for the correction"}, "notes": ["Charges from +1 to −1 were calculated, in a supercell of 80 atoms whose images lie 12.3 Å apart. There, at one mean-value k-point, away from Γ, VASP relaxed nine defect structures with PBEsol, and then, with r²SCAN, the best at each charge that the defect held. A relaxation stops, often at its first step in the second functional, once it is predicted to gain under 4 meV more in the first or 8 meV in the second, and that gain is counted. One that runs out of steps may have up to 50 meV left. The size correction (after Kumagai and Oba) uses a static permittivity of 4.3 to 5.0 by axis.", "Only the nearest neighbours are listed, so longer bonds may be left out.", "The remaining notes are on the crystal's structure and ground state.", "The gap in r²SCAN is typically 20 to 30% too narrow, by our tests.", "With spin–orbit coupling a gap in r²SCAN is usually too narrow, so it needn't be nearer the real one than the gap without."], "caution": "Some of these results are doubtful; see the notes after them.", "values": {"host_band_gap_eV": 5.45, "stable_charges": [1, -1], "transition_levels": [{"charges": "+1/-1", "above_valence_band_eV": 2.87, "below_conduction_band_eV": 2.58}]}, "structure": {"cell": {"a": 10.335, "b": 5.556, "c": 6.664}, "sites": [["Li", "8d", 0.1095, 0.0004, 0.061], ["O", "4c", 0.4804, 0.25, 0.4177], ["H", "4c", 0.4499, 0.25, 0.2804], ["I", "4c", 0.3258, 0.25, 0.9154]], "relaxed_in": "r²SCAN", "starting_structure": "a calculated one from the Materials Project"}, "ground_state": {"method": "r²SCAN", "program": "our DFT code", "energy_above_hull_meV_per_atom": 0, "magnetic_order": "none"}, "notes_on_the_results": {"notes": ["VASP then ran HSE06 on three of the defect's structures and on the perfect cell, with the atoms held. Those are the states that were stable in r²SCAN or might become so, and the hybrid hasn't tested any other charge. The valence-band top is the perfect cell's highest level, moved by r²SCAN's step from its k-point to the true top, and the gap of 5.4 eV is HSE06's by our DFT code. These values leave out spin–orbit coupling, which narrows the ground state's gap by 0.24 eV.", "As the Fermi level rises through the gap, the defect's charge goes from +1 to −1. (+1/−1) lies 2.87 eV above the valence-band top and 2.58 eV below the conduction-band bottom. It takes more than one electron at once (negative U), and there the charge 0 lies 0.26 eV higher.", "Counting from the valence-band top, the study from r²SCAN's energies, in the same gap, has (+1/−1) at 2.77 eV.", "At a charge of +1, it has 1 H at 1.03 Å, where O had 1 H at 0.97 Å, and lies 0.3 Å off the site. At a charge of −1, it has 4 Li at 1.80 to 1.94 Å, where O had 1 H at 0.97 Å and 4 Li at 1.93 Å (of which 1 H is now 2.77 Å away), and lies 0.3 Å off the site, and one H atom has moved 2.1 Å away from the defect's site.", "HSE06 often makes so wide a gap too narrow, by a few tenths of an eV or, in the widest, by over 2 eV, so levels may lie further from one edge or both than is given, and one just inside the true gap may be missed.", "The remaining notes are on the crystal's structure and ground state.", "The competing phase LiI in space group P6_3mc has its ions in tetrahedra, and isn't the usual form, which is rock salt."], "on_the_method": {"known_error": "Twenty donors' levels were 0.13 eV from measured ones on average, but the eight deeper than 0.1 eV were 0.3 off and the worst 1.2."}}, "run_times": {"this_property": ["Our DFT code, r²SCAN single point (20 atoms, 24 k-points): 11 s on 4 vCPUs (AMD EPYC).", "Our DFT code, HSE06 single point with band energies (20 atoms, 18 k-points, bands at 2 k-points): 52 s on 16 vCPUs (AMD EPYC).", "Our DFT code, r²SCAN single point with band energies (20 atoms, 64 k-points, bands at 4 k-points): 17 s on 4 vCPUs (AMD EPYC).", "Our DFT code, r²SCAN DFPT Γ-point phonons, permittivity and Born charges with their ground state (20 atoms, 24 k-points, further k-points of its own for the field's response): 28 s on 16 vCPUs (AMD EPYC).", "pydefect, finite-size charge corrections, 10 runs: 2 to 3 s each on 4 vCPUs, summing to 21 s.", "Its runs, timed or not, include those on the perfect crystal, and the semilocal search for the defect's structures."]}}